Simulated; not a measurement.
{"step": "CH2C* + O* → CHC* + OH*", "face": "Ir(111)", "about": "Part of a network of reactions for the thermal atomic layer deposition of Ir on itself. The slab was cut from the crystal at rev-vdW-DF2's lattice (a = 3.859 Å), and is 11.1 Å thick, with its lowest 67% of atoms held. In rev-vdW-DF2's tests of this slab with Cl, CO and an adatom, a finer k-mesh than the energies' moved an energy of adsorption by up to 0.02 eV (1.0%), a wider cell (where the site was the same) by 0.05 eV (2.3%), and more held layers by 0.06 eV (2.9%), where the percentages are of those energies' mean size.", "method": "Plane-wave PAW DFT in our DFT code. rev-vdW-DF2 made the structures and vibrations, from starts that learned potentials proposed, and r²SCAN+rVV10, optB88-vdW and RPBE are single points on those structures. optB88-vdW is close kin to rev-vdW-DF2, so their agreement shows little, and RPBE has no dispersion, so it binds large fragments too weakly. A star marks what is adsorbed. Each fragment is alone in its cell on a clean face, where a film that grows is crowded and rough. Energies are electronic, with no zero-point energy unless they say so. The slab is Ir96, with its lowest 64 atoms held, in a cell of 1.03 nm² by 27.5 Å, with a dipole correction. Its k-mesh is 2×2 shifted for structures and 3×3 shifted for energies, which are extrapolated from a Gaussian smearing of 0.2 eV. Each energy had a search for lower electronic states. rev-vdW-DF2's also tested for a magnet, and the other methods have spin only where it found one. Wavenumbers are with the slab held still, so by the reduced mass the stretch of a bond to one of its atoms is too low, by up to about half where that atom is much the lighter. Reactants and products are each at their lowest found, and apart, from runs that aren't among those timed here. Atoms count as bonded within 1.22 times the sum of their covalent radii plus 0.1 Å, and hollows of different stacking aren't told apart.", "search": "The learned potential PET-MAD began 18 scans and 40 guesses with the bonds half made, and refined the lowest, which it also tried at 24 other places. DFT tried 3 of the lowest paths, and a lower one may exist. Moves between sites and conformers are taken to be faster than the step. One calculator jumped between all these structures, which is the likely cause of any warning on its trajectory's energy.", "known_errors": ["Against 15 barriers of small molecules on Ru, Rh, Ir and NiAl, derived from measurements (three are those of functionals that match molecular beams, one of them RPBE), the mean absolute error was 0.41 eV (46% of the mean size) in rev-vdW-DF2, 0.50 (55%) in r²SCAN+rVV10, 0.35 (39%) in optB88-vdW and 0.16 (18%) in RPBE. On average rev-vdW-DF2 put the 7 from the gas 0.56 eV (77%) too low, the 5 splittings on the surface 0.29 eV (31%) too low and the 3 recombinations 0.28 eV (22%) too high. In rev-vdW-DF2, 29 differences between them of over 0.2 eV (0.87 on average) were 58% off, and 86% had the right sign. So rev-vdW-DF2 missed our pass mark (0.2 eV and 25%, with differences under 50% off and 85% right in sign). RPBE met it. Trends between faces are barely tested. No measured case had a halogen, a precursor or a large ligand, or was on Mo or a silicide.", "A random 162 steps were searched again on PET-MAD alone, about three times as hard and from another seed. In rev-vdW-DF2 its top was over 0.1 eV lower (about 14% of a typical barrier) in 24, and that much higher in 11. Only 10 of the lower ones were converged saddles that lead to the products, and those were at most 0.5 eV lower.", "As a test of the program alone, VASP made r²SCAN+rVV10 single points on the same structures for 1099 steps of smaller fragments without spin. Its barriers differed from our DFT code's by a mean 0.004 eV (0.6% of their mean size), and by at most 0.03."], "outcome": "The top is a saddle that was converged on DFT's forces, with a negative curvature along its mode. DFT relaxations from its two sides gave the structures before and after it. Those could stop at 0.05 eV/Å, so either may be a shelf and no true minimum.", "top_above_the_reactants_eV": {"rev-vdW-DF2": 1.61, "r²SCAN+rVV10": 1.71, "optB88-vdW": 1.64, "RPBE": 1.65, "range": "0.10 eV, 6% of their mean size (0.10 eV without RPBE)"}, "reaction_energy_eV": {"rev-vdW-DF2": 0.92, "r²SCAN+rVV10": 0.87, "optB88-vdW": 0.97, "RPBE": 0.95, "range": "0.10 eV, 11% of their mean size (0.10 eV without RPBE)", "signs": "agree"}, "rates": {"about": "By transition-state theory, at kT/h over the highest in free energy of the top and the two sides, with no tunnelling, diffusion or count of equivalent paths. Where two fragments meet, a constant is per site, and is to be multiplied by both coverages. The adsorbate's atoms vibrate harmonically on a rigid slab, with imaginary modes and those under 50 cm⁻¹ raised to that, which understates the entropy of what is loosely bound.", "°C": [200, 300, 400], "forward": {"rev-vdW-DF2_zero_point_change_to_the_top_eV": -0.17, "rev-vdW-DF2_prefactor_over_the_top_at_300_°C_per_s": "1.0e+13", "log10_rate_constant_per_s": {"rev-vdW-DF2": [-2.4, 0.4, 2.3], "r²SCAN+rVV10": [-3.4, -0.5, 1.6], "optB88-vdW": [-2.7, 0.1, 2.0], "RPBE": [-2.8, 0.0, 2.0], "range": [1.0, 0.9, 0.7], "range_without_RPBE": [1.0, 0.9, 0.7]}}, "backward": {"rev-vdW-DF2_zero_point_change_to_the_top_eV": -0.13, "rev-vdW-DF2_prefactor_over_the_top_at_300_°C_per_s": "3.0e+12", "log10_rate_constant_per_s": {"rev-vdW-DF2": [6.5, 7.5, 8.3], "r²SCAN+rVV10": [5.0, 6.3, 7.2], "optB88-vdW": [6.6, 7.7, 8.4], "RPBE": [6.3, 7.4, 8.2], "range": [1.6, 1.4, 1.2], "range_without_RPBE": [1.6, 1.4, 1.2]}}}, "in_rev-vdW-DF2": {"apart": {"CH2C*": "C to 3 Ir; C to 1 Ir", "O*": "O to 3 Ir", "CHC*": "C to 3 Ir; C to 2 Ir", "OH*": "O to 2 Ir"}, "along_the_path": {"before": {"eV_against_the_top_on_the_structures_mesh": -1.38, "parting_C2–H3_Å": 1.09, "forming_H3–O5_Å": 2.92, "bonded": "C to 3 Ir; C to 1 Ir; O to 3 Ir"}, "top": {"eV_against_the_top_on_the_structures_mesh": 0.0, "parting_C2–H3_Å": 1.45, "forming_H3–O5_Å": 1.18, "bonded": "C to 3 Ir; C to 1 Ir; O to 2 Ir"}, "after": {"eV_against_the_top_on_the_structures_mesh": -0.61, "parting_C2–H3_Å": 2.96, "forming_H3–O5_Å": 0.98, "bonded": "C to 3 Ir; C to 2 Ir; O to 2 Ir"}}, "at_the_top": {"bonds_to_the_slab_Å": {"C1–Ir(s)": [2.0, 2.1, 2.13], "C2–Ir(s)": [2.14], "O5–Ir(s)": [2.06, 2.11]}, "own_bonds_Å": {"C1–C2": 1.38, "C2–H4": 1.09, "H3–O5": 1.18}, "bader_charge_e": -0.93, "bader_charges_e": {"C1": -0.38, "C2": -0.24, "H3": 0.44, "H4": 0.1, "O5": -0.84}, "work_function_eV": {"clean": 5.75, "with_it": 5.56}, "d_band_centre_of_the_bonded_atoms_when_clean_eV": -2.13, "largest_move_of_a_slab_atom_Å": 0.14, "wavenumbers_cm-1": "1315i 229 265 310 354 416 487 519 551 744 920 1157 1272 1351 3055", "structure_Å": "C1 0.00 0.00 1.36; C2 -0.97 0.65 2.10; H3 -2.30 0.07 2.08; H4 -0.80 1.43 2.84; O5 -3.32 -0.37 1.66; Ir(s) 1.44 0.85 0.10; Ir(s) 0.07 -1.54 0.09; Ir(s) -1.32 0.99 0.01; Ir(s) -2.75 -1.53 0.06; Ir(s) -4.06 0.84 0.10"}}, "run_times": ["a search for a fragment's poses with the learned potential PET-MAD (100 atoms): 146 s on 16 vCPUs (AMD EPYC).", "a search for a step's saddles with the learned potential PET-MAD (101 atoms): 431 s on 16 vCPUs (AMD EPYC).", "rev-vdW-DF2 search for a saddle and its ends in our DFT code, with the learned potential PET-MAD choosing the steps (101 atoms): 930 s on 16 vCPUs (AMD EPYC).", "rev-vdW-DF2 relaxation of a slab in our DFT code (96 atoms): 58 s on 16 vCPUs (AMD EPYC).", "rev-vdW-DF2 single point on a slab in our DFT code, with a search for lower electronic states, 3 runs (96 to 101 atoms): 30 to 457 s each on 16 vCPUs (AMD EPYC).", "r²SCAN+rVV10 single point on a slab in our DFT code, with a search for lower electronic states, 2 runs (96 to 101 atoms): 202 to 206 s each on 16 vCPUs (AMD EPYC).", "optB88-vdW single point on a slab in our DFT code, with a search for lower electronic states, 2 runs (96 to 101 atoms): 52 to 77 s each on 16 vCPUs (AMD EPYC).", "RPBE single point on a slab in our DFT code, with a search for lower electronic states, 2 runs (96 to 101 atoms): 39 to 49 s each on 16 vCPUs (AMD EPYC).", "rev-vdW-DF2 force constants of an adsorbate by finite differences in our DFT code (101 atoms): 707 s on 16 vCPUs (AMD EPYC)."]}